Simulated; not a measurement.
{"formula": "BaGeF6", "space_group": "R-3m", "property": "point defect", "of": {"defect": "interstitial F"}, "method": {"name": "HSE06 supercell at one k-point, with the atoms held where r²SCAN left them after a search in PBEsol, and corrected for its size", "program": "VASP 6.6.1, with our DFT code for the band gap and the permittivities, and pydefect 0.10.1 for the correction", "known_error": "This sort of defect wasn't checked systematically, but donors' levels deeper than 0.1 eV were 0.3 eV from measured ones on average, and anion vacancies' 0.5 eV."}, "notes": ["Charges from +1 to −1 were calculated, in a supercell of 64 atoms whose images lie 9.7 Å apart. There, at one mean-value k-point, away from Γ, VASP relaxed eleven defect structures with PBEsol, and then, with r²SCAN, the best at each charge that the defect held. A relaxation stops, often at its first step in the second functional, once it is predicted to gain under 4 meV more in the first or 8 meV in the second, and that gain is counted. One that runs out of steps may have up to 50 meV left. The size correction (after Kumagai and Oba) uses a static permittivity of 7.4 to 7.7 by axis.", "Each charge's spin was chosen at a k-point that splits degenerate levels, and in PBEsol unless another came close there, so a higher one may be the true one. Only its likeliest places were calculated, so a lower one may have been missed. Only the nearest neighbours are listed, so longer bonds may be left out.", "The remaining notes are on the crystal's structure and ground state.", "The gap of a halide in r²SCAN is typically 25 to 35% too narrow, by our tests."], "caution": "Some of these results are doubtful; see the notes after them.", "values": {"host_band_gap_eV": 8.56, "stable_charges": [1, 0, -1], "transition_levels": [{"charges": "+1/0", "above_valence_band_eV": 1.0, "below_conduction_band_eV": 7.57}, {"charges": "0/-1", "above_valence_band_eV": 3.27, "below_conduction_band_eV": 5.3}]}, "structure": {"cell": {"a": 7.341, "c": 7.107}, "sites": [["Ba", "3a", 0, 0, 0], ["Ge", "3b", 0, 0, 0.5], ["F", "18h", 0.1137, 0.8863, 0.6515]], "relaxed_in": "r²SCAN", "starting_structure": "a measured one from the Crystallography Open Database"}, "ground_state": {"method": "r²SCAN", "program": "our DFT code", "energy_above_hull_meV_per_atom": 0, "magnetic_order": "none"}, "notes_on_the_results": {"notes": ["VASP then ran HSE06 on three of the defect's structures and on the perfect cell, with the atoms held. Those are the states that were stable in r²SCAN or might become so, and the hybrid hasn't tested any other charge. The valence-band top is the perfect cell's highest level, moved by r²SCAN's step from its k-point to the true top, and the gap of 8.6 eV is HSE06's by our DFT code.", "As the Fermi level rises through the gap, the defect's charge goes from +1 to 0, then −1. (+1/0) lies 1.00 eV above the valence-band top and 7.57 eV below the conduction-band bottom. (0/−1) lies 3.27 eV above the valence-band top and 5.30 eV below the conduction-band bottom.", "Counting from the valence-band top, the study from r²SCAN's energies, in the same gap, has (+1/0) at 1.27 eV; (0/−1) at 3.34 eV.", "At a charge of −1, it has 1 Ge at 1.93 Å, 2 F at 2.21 Å and 2 Ba at 2.68 to 2.76 Å, and 2 F atoms have moved 0.6 to 0.8 Å away from it. At a charge of 0, with one unpaired electron and 69% of the atoms' spin on one F, it has 2 F at 2.00 Å. At a charge of +1, it has 2 F at 1.67 to 1.72 Å.", "At a charge of +1, HSE06 leaves a force of 1.0 eV/Å, net of any in the perfect cell, on an atom, so that state might gain up to some tenths of an eV by relaxing.", "In the study in r²SCAN, the last hole at a charge of +1 is bound hardly more deeply, if at all, than one that traps itself in the perfect crystal, which gains 1.33 eV with its self-interaction avoided. So it may belong or pass to the host, and that charge may not be stable. HSE06 often makes so wide a gap too narrow, by a few tenths of an eV or, in the widest, by over 2 eV, so levels may lie further from one edge or both than is given, and one just inside the true gap may be missed."]}, "run_times": {"this_property": ["Our DFT code, r²SCAN single point (8 atoms, 100 k-points): 8 s on 4 vCPUs (AMD EPYC).", "Our DFT code, HSE06 single point (8 atoms, 54 k-points): 12 s on 16 vCPUs (AMD EPYC).", "Our DFT code, r²SCAN single point with band energies (8 atoms, 160 k-points, bands at 4 k-points): 9 s on 4 vCPUs (AMD EPYC).", "Our DFT code, r²SCAN DFPT Γ-point phonons, permittivity and Born charges with their ground state (8 atoms, 100 k-points, further k-points of its own for the field's response): 12 s on 16 vCPUs (AMD EPYC).", "pydefect, finite-size charge corrections, 13 runs: 2 to 3 s each on 4 vCPUs (AMD EPYC), summing to 35 s.", "Its runs, timed or not, include those on the perfect crystal, and the semilocal search for the defect's structures."]}}